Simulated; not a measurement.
{"formula": "Cr3SnN", "space_group": "P-4m2", "property": "surface energy and work function", "of": {"face": "(1 0 0)", "terminations": ["CrSn, with Cr2N at 2.07 Å beneath it as cut", "Cr2N, with CrSn at 2.07 Å beneath it as cut"]}, "method": {"name": "r²SCAN on a slab", "program": "dft", "known_error": "In our r²SCAN tests on four faces of Fe and Ni, work functions were 0.25 to 1.0 eV too low, and Fe's mean surface energy matched measurement; other magnets' are untested."}, "notes": ["The slab was started in the crystal's magnetic order, and no other was tried at the face.", "The surface stress is rough: in our test on one face of a metal, it went from 0.8 to 1.9 N/m with the mesh and the thickness.", "The moments are sizes, for each element's outermost atoms, however deep those lie. Each is within a sphere whose radius is about 0.4 of its atom's shortest bond, so a change in that bond at the face changes the value by that alone.", "The cut breaks 23.9 Cr–Cr (2.78 to 3.01 Å), 23.9 Cr–Sn (2.78 to 3.01 Å) and 6.0 Cr–N (2.08 Å) bonds per nm², for the two new faces together.", "The slab's two sides differ, so its energy and stress are their means, and any pair of numbers is in the order of the terminations.", "The slab is bare and stoichiometric. A learned potential (PET-OMat) chose its cut and starting positions, from which r²SCAN relaxed it, with its middle held. A reconstruction may have been missed, and no other thickness was tried.", "The values leave out spin–orbit coupling.", "The remaining notes are on the crystal's structure and ground state.", "A non-collinear magnetic order, of which none was calculated, may be lower.", "r²SCAN can give a metal moments that are too large, or that the real one lacks, and can choose the wrong order.", "r²SCAN's large moments on Cr made several metals' volumes over 5% too large in our tests.", "r²SCAN puts the magnetic metals Cr, Fe and Co too low in energy beside many of their compounds, so this crystal's energy above the hull may be too high."], "caution": "The crystal's structure or ground state is in some doubt; see the notes after the results.", "values": {"mean_surface_energy_J_per_m2": 1.13, "work_function_eV": [4.51, 3.77], "mean_tensile_surface_stress_averaged_over_directions_N_per_m": 2.3, "outer_atoms_move_out_from_slab_middle_A": [{"Cr": -0.07, "Sn": 0.2}, {"Cr": -0.07, "N": -0.02}], "moment_within_spheres_of_topmost_atoms_μB": [{"Cr": 2.98}, {"Cr": 2.83}], "their_moment_within_spheres_in_the_crystal_μB": [{"Cr": 2.69}, {"Cr": 2.64}]}, "structure": {"cell": {"a": 4.145, "c": 4.035}, "sites": [["Cr", "1a", 0, 0, 0], ["Cr", "2g", 0, 0.5, 0.4602], ["Sn", "1b", 0.5, 0.5, 0], ["N", "1d", 0, 0, 0.5]], "relaxed_in": "r²SCAN", "starting_structure": "a calculated one from the Materials Project", "slab": {"atoms": 30, "thickness_A": 12.4, "surface_cell": {"a": 4.14, "b": 8.07, "gamma": 90.0}}}, "ground_state": {"method": "r²SCAN", "program": "dft", "energy_above_hull_meV_per_atom": 103, "magnetic_order": "antiferromagnetic", "kind_of_order_is_decided_in_this_method": false}, "notes_on_the_results": {"notes": ["The remaining notes are on the crystal's structure and ground state.", "The crystal's relaxation began in space group Pm-3m with 5 atoms in the primitive cell, and didn't keep that symmetry.", "The magnetic order is undecided, since the lowest states are too close to rank with confidence."]}, "run_times": {"this_property": ["The learned potential PET-OMat, first guess at the structure, which DFT may not use (10 atoms): 11 s on 4 vCPUs (Intel Xeon).", "The learned potential PET-OMat, screening and relaxations of candidate slabs, 3 runs (at most 96 atoms): from 39 s (1 face) to 3.1 min (12 faces) on 16 vCPUs (AMD EPYC), summing to 4.5 min.", "r²SCAN relaxation in a fixed cell, 4 runs (spin-polarised, cell with vacuum): from 65 s (30 atoms, 45 k-points, 7 steps) to 3.1 min (40 atoms, 35 k-points, 7 steps) on 16 vCPUs, summing to 8.3 min.", "r²SCAN single point, 7 runs (spin-polarised): from 31 s (10 atoms, 1,568 k-points) to 4.6 min (40 atoms, 70 k-points, cell with vacuum) on 16 vCPUs, summing to 13 min.", "Together these used 6.9 vCPU-hours.", "These runs were for 4 cuts of its faces together."]}}